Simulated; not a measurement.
{"formula": "C6H12BO4N2Br", "space_group": "P1", "property": "Bader charges", "method": {"name": "r²SCAN+rVV10, with Bader's analysis of the density", "program": "our DFT code", "known_error": "In our tests on over 100 crystals, our DFT code's and VASP's mean charges of an element differed by 0.01 e in the median, and by about 0.3 e at most, in perchlorates, where our DFT code's match a calculation with all the electrons."}, "notes": ["Sites are numbered by element in the order of the structure's list, and are given only where an element's atoms differ by 0.05 e or more.", "A Bader charge is not an oxidation state: in a salt it's usually smaller, and in an alloy it also counts how the atoms share the space.", "Our own script averages the atoms' charges, and gives any maximum of the density on a bond between two like atoms of a non-metal or metalloid to those atoms.", "The remaining notes are on the crystal's structure and ground state.", "In a crystal of molecules, the gap in r²SCAN+rVV10 was typically 35 to 45% narrower than by G₀W₀ in our tests."], "values": {"mean_charges_e": {"C": 0.67, "H": 0.2, "B": 2.42, "O": -1.35, "N": -1.36, "Br": -0.74}, "charges_of_unlike_sites_e": {"C1": -0.03, "C2": 1.49, "C3": -0.02, "C4": 0.56, "C5": 1.47, "C6": 0.53, "H1": 0.05, "H2": 0.08, "H3": 0.04, "H4": 0.03, "H5": 0.05, "H6": 0.49, "H7": 0.53, "H8": 0.49, "H9": 0.04, "H10": 0.49, "H11": 0.09, "H12": 0.04}, "mean_basin_volumes_Å3": {"C": 7.3, "H": 5.5, "B": 1.2, "O": 15.3, "N": 17.5, "Br": 44.3}}, "structure": {"cell": {"a": 5.481, "b": 5.816, "c": 9.505, "alpha": 97.62, "beta": 97.68, "gamma": 115.65}, "sites": [["C", "1a", 0, 0, 0], ["C", "1a", 0.0047, 0.4074, 0.9325], ["C", "1a", 0.1747, 0.2993, 0.521], ["C", "1a", 0.2023, 0.0967, 0.5983], ["C", "1a", 0.378, 0.9857, 0.5371], ["C", "1a", 0.855, 0.1698, 0.9927], ["H", "1a", 0.0232, 0.9346, 0.8922], ["H", "1a", -0.0039, 0.9352, 0.5912], ["H", "1a", 0.0619, 0.3825, 0.5779], ["H", "1a", 0.0601, 0.2109, 0.4088], ["H", "1a", 0.2047, 0.1089, 0.0721], ["H", "1a", 0.1447, 0.8175, 0.3367], ["H", "1a", 0.351, 0.743, 0.9406], ["H", "1a", 0.37, 0.5685, 0.076], ["H", "1a", 0.3792, 0.453, 0.521], ["H", "1a", 0.4548, 0.7901, 0.3698], ["H", "1a", 0.8286, 0.2356, 0.1009], ["H", "1a", 0.8781, 0.8323, 0.0438], ["B", "1a", 0.5796, 0.1672, 0.7782], ["O", "1a", 0.342, 0.2057, 0.7452], ["O", "1a", 0.5854, 1.0194, 0.6333], ["O", "1a", 0.5921, 0.0389, 0.8955], ["O", "1a", 0.8554, 0.4157, 0.8187], ["N", "1a", 0.2543, 0.5883, 0.9884], ["N", "1a", 0.3316, 0.8695, 0.4032], ["Br", "1a", 0.6654, 0.5607, 0.2687]], "relaxed_in": "r²SCAN+rVV10", "starting_structure": "a measured one from the Crystallography Open Database"}, "ground_state": {"method": "r²SCAN+rVV10", "program": "our DFT code", "energy_above_hull_meV_per_atom": 152, "magnetic_order": "none"}, "notes_on_the_results": {"notes": ["The basins leave out 5% of the cell, where the density is under 0.001 electrons per bohr³.", "The remaining notes are on the crystal's structure and ground state.", "Its volume ends 6% smaller than in the measured structure from which it began. The calculation leaves out thermal and zero-point expansion."]}, "run_times": {"this_property": ["Our DFT code, r²SCAN+rVV10 single point with Bader charges (26 atoms, 168 k-points): 27 s on 16 vCPUs (AMD EPYC)."]}}